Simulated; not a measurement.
{"formula": "C14H24FeKN8", "space_group": "I4/m", "property": "infrared spectrum", "method": {"name": "r²SCAN+rVV10, from the harmonic vibrations at Γ and the Born charges, with those charges from Berry phases, and with the electronic permittivity in HSE06", "program": "dft", "known_error": "In our tests of r²SCAN on 200 measured infrared and Raman lines of 41 crystals, half of the frequencies were within 1.6% and nine in ten within 7%, soft ones worst, but no intensity was compared with a measurement; none of those tests was on a magnet."}, "notes": ["In our tests HSE06's electronic permittivity was 5% below the measured one in MnO, and 7 to 25% below PBEsol+U's in four oxides.", "By symmetry, the optical modes are 18Ag + 17Bg + 17Eg, seen in Raman spectra alone; 18Au + 20Eu, seen in infrared spectra alone; and 14Bu, seen in neither.", "Only a few kinds of bond are examined in naming a mode's motion, so it may also stretch others.", "The magnetic order has less symmetry than the atoms, and the modes are averaged over its domains, so any splitting that it causes is left out.", "The lines are at their harmonic, transverse frequencies. Stability away from Γ wasn't calculated. Intensities are areas, averaged over directions and for a mole of the formula as it's written. A relative one has the largest as 100, and is null where symmetry forbids the line. Brackets give the direction of the field that is absorbed. Only the main shares of the kinetic energy are given.", "Harmonic stretches of bonds to H lie several per cent above the real ones.", "The remaining notes are on the crystal's structure and ground state.", "Without a U, the gap in r²SCAN+rVV10 of a compound with moments on an open d shell can be several times too narrow.", "r²SCAN+rVV10 can choose the wrong magnetic order, or give one to a crystal that really has none."], "caution": "Some of these results are doubtful; see the notes after them.", "structure": {"cell": {"a": 8.65, "c": 11.975}, "sites": [["K", "2a", 0, 0, 0], ["Fe", "2b", 0, 0, 0.5], ["C", "4e", 0, 0, 0.3386], ["C", "8h", 0.3206, 0.3683, 0], ["C", "16i", 0.0818, 0.614, 0.1779], ["N", "4d", 0, 0.5, 0.25], ["N", "4e", 0, 0, 0.2413], ["N", "8h", 0.214, 0.2855, 0], ["H", "16i", -0.0028, 0.6682, 0.1232], ["H", "16i", 0.0523, 0.3324, 0.3707], ["H", "16i", 0.1358, 0.7, 0.2314]], "relaxed_in": "r²SCAN+rVV10", "starting_structure": "a measured one from the Crystallography Open Database"}, "values": {"infrared_active_lines": 38, "strongest_line_cm-1": 2140, "its_intensity_km_per_mol": 516, "total_intensity_km_per_mol": 2549, "highest_polar_longitudinal_frequency_cm-1": 3196, "lines": [{"frequency_cm-1": 58, "symmetry": "Eg", "relative_intensity": null, "raman_active": true, "kinetic_energy": "C 55%, H 23%, N 21%", "motion": "shifts CH₃ groups"}, {"frequency_cm-1": 63, "symmetry": "Bg", "relative_intensity": null, "raman_active": true, "kinetic_energy": "C 57%, N 28%", "motion": "shifts CH₃ groups"}, {"frequency_cm-1": 71, "symmetry": "Eu (⊥ c)", "relative_intensity": 1, "raman_active": false, "kinetic_energy": "C 51%, H 25%, K 19%", "motion": "shifts CH₃ groups"}, {"frequency_cm-1": 83, "symmetry": "Eu (⊥ c)", "relative_intensity": 22, "raman_active": false, "kinetic_energy": "K 69%, C 16%"}, {"frequency_cm-1": 94, "symmetry": "Au (∥ c)", "relative_intensity": 0, "raman_active": false, "kinetic_energy": "C 37%, K 27%, N 17%"}, {"frequency_cm-1": 97, "symmetry": "Eg", "relative_intensity": null, "raman_active": true, "kinetic_energy": "C 57%, N 22%, H 21%", "motion": "shifts CH₃ groups"}, {"frequency_cm-1": 105, "symmetry": "Eu (⊥ c)", "relative_intensity": 14, "raman_active": false, "kinetic_energy": "C 45%, N 27%, Fe 16%"}, {"frequency_cm-1": 107, "symmetry": "Bu", "relative_intensity": null, "raman_active": false, "kinetic_energy": "C 64%, H 33%", "motion": "shifts CH₃ groups"}, {"frequency_cm-1": 114, "symmetry": "Eg", "relative_intensity": null, "raman_active": true, "kinetic_energy": "N 66%, C 29%", "motion": "shifts CN groups"}, {"frequency_cm-1": 121, "symmetry": "Ag", "relative_intensity": null, "raman_active": true, "kinetic_energy": "C 68%, H 32%", "motion": "shifts CH₃ groups"}, {"frequency_cm-1": 130, "symmetry": "Au (∥ c)", "relative_intensity": 17, "raman_active": false, "kinetic_energy": "K 62%, Fe 17%"}, {"frequency_cm-1": 132, "symmetry": "Eu (⊥ c)", "relative_intensity": 4, "raman_active": false, "kinetic_energy": "N 78%", "motion": "shifts CN groups"}, {"frequency_cm-1": 145, "symmetry": "Bu", "relative_intensity": null, "raman_active": false, "kinetic_energy": "N 83%, C 16%", "motion": "shifts CN groups"}, {"frequency_cm-1": 145, "symmetry": "Ag", "relative_intensity": null, "raman_active": true, "kinetic_energy": "N 75%, C 24%", "motion": "shifts CN groups"}, {"frequency_cm-1": 169, "symmetry": "Au (∥ c)", "relative_intensity": 22, "raman_active": false, "kinetic_energy": "N 68%, H 15%"}, {"frequency_cm-1": 173, "symmetry": "Eg", "relative_intensity": null, "raman_active": true, "kinetic_energy": "N 77%, C 19%", "motion": "shifts CN groups"}, {"frequency_cm-1": 184, "symmetry": "Au (∥ c)", "relative_intensity": 4, "raman_active": false, "kinetic_energy": "H 87%", "motion": "turns CH₃ groups"}, {"frequency_cm-1": 185, "symmetry": "Eu (⊥ c)", "relative_intensity": 39, "raman_active": false, "kinetic_energy": "N 77%, C 17%", "motion": "shifts CN groups"}, {"frequency_cm-1": 187, "symmetry": "Bg", "relative_intensity": null, "raman_active": true, "kinetic_energy": "N 80%, C 17%", "motion": "shifts CN groups"}, {"frequency_cm-1": 207, "symmetry": "Bg", "relative_intensity": null, "raman_active": true, "kinetic_energy": "H 99%", "motion": "turns CH₃ groups"}, {"frequency_cm-1": 292, "symmetry": "Bu", "relative_intensity": null, "raman_active": false, "kinetic_energy": "H 96%", "motion": "turns CH₃ groups"}, {"frequency_cm-1": 299, "symmetry": "Eu (⊥ c)", "relative_intensity": 2, "raman_active": false, "kinetic_energy": "H 96%", "motion": "turns CH₃ groups"}, {"frequency_cm-1": 303, "symmetry": "Eg", "relative_intensity": null, "raman_active": true, "kinetic_energy": "H 94%", "motion": "turns CH₃ groups"}, {"frequency_cm-1": 308, "symmetry": "Ag", "relative_intensity": null, "raman_active": true, "kinetic_energy": "H 98%", "motion": "turns CH₃ groups"}, {"frequency_cm-1": 338, "symmetry": "Eg", "relative_intensity": null, "raman_active": true, "kinetic_energy": "C 74%, N 25%", "motion": "turns CN groups"}, {"frequency_cm-1": 359, "symmetry": "Ag", "relative_intensity": null, "raman_active": true, "kinetic_energy": "C 73%, N 24%", "motion": "turns CN groups"}, {"frequency_cm-1": 370, "symmetry": "Ag", "relative_intensity": null, "raman_active": true, "kinetic_energy": "C 62%, H 30%", "motion": "shifts CH₃ groups"}, {"frequency_cm-1": 370, "symmetry": "Bu", "relative_intensity": null, "raman_active": false, "kinetic_energy": "C 62%, H 38%", "motion": "shifts CH₃ groups"}, {"frequency_cm-1": 376, "symmetry": "Bg", "relative_intensity": null, "raman_active": true, "kinetic_energy": "C 52%, N 32%, H 16%", "motion": "shifts CN groups"}, {"frequency_cm-1": 379, "symmetry": "Au (∥ c)", "relative_intensity": 0, "raman_active": false, "kinetic_energy": "C 62%, H 38%", "motion": "shifts CH₃ groups"}, {"frequency_cm-1": 386, "symmetry": "Bg", "relative_intensity": null, "raman_active": true, "kinetic_energy": "C 54%, N 24%, H 22%"}, {"frequency_cm-1": 388, "symmetry": "Ag", "relative_intensity": null, "raman_active": true, "kinetic_energy": "N 50%, C 46%", "motion": "shifts CN groups"}, {"frequency_cm-1": 389, "symmetry": "Ag", "relative_intensity": null, "raman_active": true, "kinetic_energy": "N 56%, C 44%", "motion": "shifts CN groups"}, {"frequency_cm-1": 398, "symmetry": "Eu (⊥ c)", "relative_intensity": 21, "raman_active": false, "kinetic_energy": "C 57%, N 30%"}, {"frequency_cm-1": 405, "symmetry": "Au (∥ c)", "relative_intensity": 22, "raman_active": false, "kinetic_energy": "C 55%, N 32%"}, {"frequency_cm-1": 435, "symmetry": "Bu", "relative_intensity": null, "raman_active": false, "kinetic_energy": "C 86%", "motion": "turns CN groups"}, {"frequency_cm-1": 443, "symmetry": "Eu (⊥ c)", "relative_intensity": 2, "raman_active": false, "kinetic_energy": "C 74%, N 16%", "motion": "turns CN groups"}, {"frequency_cm-1": 464, "symmetry": "Eg", "relative_intensity": null, "raman_active": true, "kinetic_energy": "C 47%, H 39%", "motion": "shifts CH₃ groups"}, {"frequency_cm-1": 466, "symmetry": "Eu (⊥ c)", "relative_intensity": 2, "raman_active": false, "kinetic_energy": "C 48%, H 37%", "motion": "shifts CH₃ groups"}, {"frequency_cm-1": 470, "symmetry": "Au (∥ c)", "relative_intensity": 0, "raman_active": false, "kinetic_energy": "C 48%, H 37%", "motion": "shifts CH₃ groups"}, {"frequency_cm-1": 470, "symmetry": "Bg", "relative_intensity": null, "raman_active": true, "kinetic_energy": "C 48%, H 37%, N 15%", "motion": "shifts CH₃ groups"}, {"frequency_cm-1": 508, "symmetry": "Bg", "relative_intensity": null, "raman_active": true, "kinetic_energy": "C 90%", "motion": "turns CN groups"}, {"frequency_cm-1": 524, "symmetry": "Au (∥ c)", "relative_intensity": 0, "raman_active": false, "kinetic_energy": "C 47%, Fe 42%"}, {"frequency_cm-1": 555, "symmetry": "Eu (⊥ c)", "relative_intensity": 7, "raman_active": false, "kinetic_energy": "C 58%, Fe 34%"}, {"frequency_cm-1": 643, "symmetry": "Eg", "relative_intensity": null, "raman_active": true, "kinetic_energy": "C 94%", "motion": "turns CN groups"}, {"frequency_cm-1": 774, "symmetry": "Bu", "relative_intensity": null, "raman_active": false, "kinetic_energy": "C 81%, H 19%", "motion": "shifts CH₃ groups"}, {"frequency_cm-1": 775, "symmetry": "Ag", "relative_intensity": null, "raman_active": true, "kinetic_energy": "C 81%, H 19%", "motion": "shifts CH₃ groups"}, {"frequency_cm-1": 963, "symmetry": "Au (∥ c)", "relative_intensity": 13, "raman_active": false, "kinetic_energy": "C 40%, H 33%, N 26%"}, {"frequency_cm-1": 968, "symmetry": "Bg", "relative_intensity": null, "raman_active": true, "kinetic_energy": "C 41%, H 32%, N 27%"}, {"frequency_cm-1": 968, "symmetry": "Eg", "relative_intensity": null, "raman_active": true, "kinetic_energy": "C 41%, H 31%, N 27%"}, {"frequency_cm-1": 970, "symmetry": "Eu (⊥ c)", "relative_intensity": 28, "raman_active": false, "kinetic_energy": "C 42%, H 31%, N 28%"}, {"frequency_cm-1": 1084, "symmetry": "Eu (⊥ c)", "relative_intensity": 0, "raman_active": false, "kinetic_energy": "H 83%, C 17%", "motion": "turns CH₃ groups"}, {"frequency_cm-1": 1086, "symmetry": "Bu", "relative_intensity": null, "raman_active": false, "kinetic_energy": "H 82%, C 18%", "motion": "turns CH₃ groups"}, {"frequency_cm-1": 1086, "symmetry": "Eg", "relative_intensity": null, "raman_active": true, "kinetic_energy": "H 82%, C 18%", "motion": "turns CH₃ groups"}, {"frequency_cm-1": 1092, "symmetry": "Ag", "relative_intensity": null, "raman_active": true, "kinetic_energy": "H 82%, C 18%", "motion": "turns CH₃ groups"}, {"frequency_cm-1": 1193, "symmetry": "Bu", "relative_intensity": null, "raman_active": false, "kinetic_energy": "H 75%, C 25%", "motion": "turns CH₃ groups"}, {"frequency_cm-1": 1194, "symmetry": "Au (∥ c)", "relative_intensity": 0, "raman_active": false, "kinetic_energy": "H 74%, C 26%", "motion": "turns CH₃ groups"}, {"frequency_cm-1": 1199, "symmetry": "Ag", "relative_intensity": null, "raman_active": true, "kinetic_energy": "H 74%, C 26%", "motion": "turns CH₃ groups"}, {"frequency_cm-1": 1200, "symmetry": "Bg", "relative_intensity": null, "raman_active": true, "kinetic_energy": "H 74%, C 26%", "motion": "turns CH₃ groups"}, {"frequency_cm-1": 1307, "symmetry": "Au (∥ c)", "relative_intensity": 0, "raman_active": false, "kinetic_energy": "H 44%, N 32%, C 23%"}, {"frequency_cm-1": 1308, "symmetry": "Eg", "relative_intensity": null, "raman_active": true, "kinetic_energy": "H 46%, N 31%, C 23%"}, {"frequency_cm-1": 1310, "symmetry": "Eu (⊥ c)", "relative_intensity": 7, "raman_active": false, "kinetic_energy": "H 46%, N 31%, C 22%"}, {"frequency_cm-1": 1314, "symmetry": "Bg", "relative_intensity": null, "raman_active": true, "kinetic_energy": "H 46%, N 31%, C 23%"}, {"frequency_cm-1": 1428, "symmetry": "Eg", "relative_intensity": null, "raman_active": true, "kinetic_energy": "H 87%", "motion": "bends CH₃ groups"}, {"frequency_cm-1": 1430, "symmetry": "Bg", "relative_intensity": null, "raman_active": true, "kinetic_energy": "H 87%", "motion": "bends CH₃ groups"}, {"frequency_cm-1": 1432, "symmetry": "Au (∥ c)", "relative_intensity": 0, "raman_active": false, "kinetic_energy": "H 87%", "motion": "bends CH₃ groups"}, {"frequency_cm-1": 1433, "symmetry": "Eu (⊥ c)", "relative_intensity": 10, "raman_active": false, "kinetic_energy": "H 88%", "motion": "bends CH₃ groups"}, {"frequency_cm-1": 1453, "symmetry": "Bu", "relative_intensity": null, "raman_active": false, "kinetic_energy": "H 97%", "motion": "bends CH₃ groups"}, {"frequency_cm-1": 1459, "symmetry": "Ag", "relative_intensity": null, "raman_active": true, "kinetic_energy": "H 97%", "motion": "bends CH₃ groups"}, {"frequency_cm-1": 1461, "symmetry": "Eg", "relative_intensity": null, "raman_active": true, "kinetic_energy": "H 96%", "motion": "bends CH₃ groups"}, {"frequency_cm-1": 1467, "symmetry": "Eu (⊥ c)", "relative_intensity": 1, "raman_active": false, "kinetic_energy": "H 96%", "motion": "bends CH₃ groups"}, {"frequency_cm-1": 1470, "symmetry": "Bg", "relative_intensity": null, "raman_active": true, "kinetic_energy": "H 98%", "motion": "bends CH₃ groups"}, {"frequency_cm-1": 1470, "symmetry": "Bu", "relative_intensity": null, "raman_active": false, "kinetic_energy": "H 97%", "motion": "bends CH₃ groups"}, {"frequency_cm-1": 1471, "symmetry": "Au (∥ c)", "relative_intensity": 12, "raman_active": false, "kinetic_energy": "H 98%", "motion": "bends CH₃ groups"}, {"frequency_cm-1": 1482, "symmetry": "Ag", "relative_intensity": null, "raman_active": true, "kinetic_energy": "H 88%", "motion": "bends CH₃ groups"}, {"frequency_cm-1": 1487, "symmetry": "Bu", "relative_intensity": null, "raman_active": false, "kinetic_energy": "H 84%, C 16%", "motion": "bends CH₃ groups"}, {"frequency_cm-1": 1489, "symmetry": "Ag", "relative_intensity": null, "raman_active": true, "kinetic_energy": "H 93%", "motion": "bends CH₃ groups"}, {"frequency_cm-1": 1506, "symmetry": "Eg", "relative_intensity": null, "raman_active": true, "kinetic_energy": "H 93%", "motion": "bends CH₃ groups"}, {"frequency_cm-1": 1509, "symmetry": "Eu (⊥ c)", "relative_intensity": 44, "raman_active": false, "kinetic_energy": "H 93%", "motion": "bends CH₃ groups"}, {"frequency_cm-1": 1510, "symmetry": "Au (∥ c)", "relative_intensity": 30, "raman_active": false, "kinetic_energy": "H 94%", "motion": "bends CH₃ groups"}, {"frequency_cm-1": 1517, "symmetry": "Bg", "relative_intensity": null, "raman_active": true, "kinetic_energy": "H 94%", "motion": "bends CH₃ groups"}, {"frequency_cm-1": 2138, "symmetry": "Bg", "relative_intensity": null, "raman_active": true, "kinetic_energy": "C 56%, N 44%", "motion": "stretches C–N"}, {"frequency_cm-1": 2140, "symmetry": "Eu (⊥ c)", "relative_intensity": 100, "raman_active": false, "kinetic_energy": "C 55%, N 45%", "motion": "stretches C–N"}, {"frequency_cm-1": 2154, "symmetry": "Au (∥ c)", "relative_intensity": 18, "raman_active": false, "kinetic_energy": "C 55%, N 45%", "motion": "stretches C–N"}, {"frequency_cm-1": 2158, "symmetry": "Ag", "relative_intensity": null, "raman_active": true, "kinetic_energy": "C 56%, N 44%", "motion": "stretches C–N"}, {"frequency_cm-1": 2169, "symmetry": "Ag", "relative_intensity": null, "raman_active": true, "kinetic_energy": "C 56%, N 44%", "motion": "stretches C–N"}, {"frequency_cm-1": 3063, "symmetry": "Au (∥ c)", "relative_intensity": 6, "raman_active": false, "kinetic_energy": "H 97%", "motion": "stretches C–H symmetrically"}, {"frequency_cm-1": 3064, "symmetry": "Bg", "relative_intensity": null, "raman_active": true, "kinetic_energy": "H 97%", "motion": "stretches C–H symmetrically"}, {"frequency_cm-1": 3064, "symmetry": "Eg", "relative_intensity": null, "raman_active": true, "kinetic_energy": "H 97%", "motion": "stretches C–H symmetrically"}, {"frequency_cm-1": 3064, "symmetry": "Eu (⊥ c)", "relative_intensity": 22, "raman_active": false, "kinetic_energy": "H 97%", "motion": "stretches C–H symmetrically"}, {"frequency_cm-1": 3069, "symmetry": "Ag", "relative_intensity": null, "raman_active": true, "kinetic_energy": "H 97%", "motion": "stretches C–H symmetrically"}, {"frequency_cm-1": 3070, "symmetry": "Bu", "relative_intensity": null, "raman_active": false, "kinetic_energy": "H 97%", "motion": "stretches C–H symmetrically"}, {"frequency_cm-1": 3160, "symmetry": "Bu", "relative_intensity": null, "raman_active": false, "kinetic_energy": "H 90%", "motion": "stretches C–H antisymmetrically"}, {"frequency_cm-1": 3161, "symmetry": "Eu (⊥ c)", "relative_intensity": 6, "raman_active": false, "kinetic_energy": "H 90%", "motion": "stretches C–H antisymmetrically"}, {"frequency_cm-1": 3161, "symmetry": "Ag", "relative_intensity": null, "raman_active": true, "kinetic_energy": "H 90%", "motion": "stretches C–H antisymmetrically"}, {"frequency_cm-1": 3161, "symmetry": "Eg", "relative_intensity": null, "raman_active": true, "kinetic_energy": "H 90%", "motion": "stretches C–H antisymmetrically"}, {"frequency_cm-1": 3162, "symmetry": "Au (∥ c)", "relative_intensity": 3, "raman_active": false, "kinetic_energy": "H 90%", "motion": "stretches C–H antisymmetrically"}, {"frequency_cm-1": 3163, "symmetry": "Bg", "relative_intensity": null, "raman_active": true, "kinetic_energy": "H 90%", "motion": "stretches C–H antisymmetrically"}, {"frequency_cm-1": 3193, "symmetry": "Bu", "relative_intensity": null, "raman_active": false, "kinetic_energy": "H 90%", "motion": "stretches C–H antisymmetrically"}, {"frequency_cm-1": 3195, "symmetry": "Ag", "relative_intensity": null, "raman_active": true, "kinetic_energy": "H 90%", "motion": "stretches C–H antisymmetrically"}, {"frequency_cm-1": 3196, "symmetry": "Eu (⊥ c)", "relative_intensity": 15, "raman_active": false, "kinetic_energy": "H 90%", "motion": "stretches C–H antisymmetrically"}, {"frequency_cm-1": 3196, "symmetry": "Au (∥ c)", "relative_intensity": 0, "raman_active": false, "kinetic_energy": "H 90%", "motion": "stretches C–H antisymmetrically"}, {"frequency_cm-1": 3197, "symmetry": "Eg", "relative_intensity": null, "raman_active": true, "kinetic_energy": "H 90%", "motion": "stretches C–H antisymmetrically"}, {"frequency_cm-1": 3198, "symmetry": "Bg", "relative_intensity": null, "raman_active": true, "kinetic_energy": "H 90%", "motion": "stretches C–H antisymmetrically"}]}, "ground_state": {"method": "r²SCAN+rVV10", "program": "dft", "energy_above_hull_meV_per_atom": 189, "magnetic_order": "ferromagnetic", "kind_of_order_is_decided_in_this_method": false}, "notes_on_the_results": {"notes": ["The Born charges, as means over directions and each element's atoms, are 1.44 for K, −0.18 for Fe, 0.22 for C, −0.78 for N and 0.08 for H. A line's dipole needn't follow from the mean Born charges, since their principal values run from −0.47 to 0.41 for Fe, from 0.04 to 0.57 for C and from −1.36 to −0.47 for N.", "The lowest vibration at Γ, at 58 cm⁻¹, is too near zero to tell whether the crystal would distort.", "The remaining notes are on the crystal's structure and ground state.", "Its volume ends 6% smaller than in the measured structure from which it began.", "The magnetic order is undecided, since the lowest states are too close to rank with confidence. The spins lie 8.6 Å or more apart and hardly couple, so they would be paramagnetic at all but the lowest temperatures.", "A distortion to a lower symmetry shifts atoms by up to 0.05 Å, which is averaged out in the structure that is given."]}, "run_times": {"this_property": ["r²SCAN+rVV10 finite-difference Γ-point phonons with their ground state, 2 runs (48 atoms, spin-polarised): 6.1 h (60 k-points) and 10 h (192 k-points) on 16 vCPUs (Intel Xeon).", "r²SCAN+rVV10 single point with Berry-phase polarisation, 78 runs (48 atoms, 5×5×5 k-mesh, spin-polarised): 68 s to 7.1 min each on 16 vCPUs (Intel Xeon), summing to 4.5 h.", "HSE06 single point (48 atoms, 16 k-points, spin-polarised): 64 s on 16 vCPUs (Intel Xeon).", "HSE06 DFPT permittivity and Born charges with their ground state (48 atoms, 16 k-points, further k-points of its own for the field's response, spin-polarised): 9.0 min on 32 vCPUs (Intel Xeon).", "Together these used 339 vCPU-hours."]}}